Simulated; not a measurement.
{"film": "amorphous In–Ga–Zn oxide (In:Ga:Zn = 10:1:1)", "defect": "one H in an oxygen vacancy", "method": "Plane-wave PAW DFT in VASP 6.6.1, with the potentials In_d, Ga_d_GW, Zn, O and H, at 450 eV, in a periodic amorphous cell of about 72 metal atoms, made self-consistent at the one k-point (¼, ¼, ¼). Each run begins with a rough one in PBEsol, which in a charged cell gives a BRMIX warning, as it starts from neutral atoms. Every run is a single point at a structure that r²SCAN relaxed in our DFT code, in a cell that a learned potential had quenched. A defect's structure is a minimum from a search about one site. It needn't be the lowest there, nor its charge the stable one. The cell has one defect for about 100 O, and a uniform background cancels any charge. Its O are matched to the perfect film's by the least movement, which also names any vacant site, and a distance from the defect is from the nearest of that site and its H. r²SCAN and LAK are meta-GGAs, and HSE06 is a screened hybrid. A shift is a core electron's binding energy, as XPS sees it, less its element's mean in the perfect cell. An initial-state shift has no hole, and is that of the depth of r²SCAN's 1s level, for the metals too. A shift with the hole comes from the cost in total energy of taking an electron from one atom's O 1s, In 3d, Ga 2p or Zn 2p shell and out of the cell, while the valence electrons relax, without spin, and the atoms and the other core electrons are held. That cost less the 1s level's depth is set against its mean over eight O, or two atoms of that metal, drawn at random from the perfect cell, and the difference is added to the initial-state shift. A defect's cell is aligned with the perfect one on the levels of the half of the atoms that lie furthest from the defect. The atoms described are any hydroxyl's O, the nearest metal to any H on metal and, where electrons are trapped, the nearby metal or pair of metals whose spheres gain most s electrons in r²SCAN. Beside an H, those must also match the metals that hold the electrons in our DFT code. If that leaves no O or no metal, the most changed one is added, which is that within 4 Å whose 1s level the defect moves most, up or down. In, Ga and Zn count as bonded to O within 2.65, 2.35 and 2.5 Å, and to H within 2.45, 2.2 and 2.25, and H to O within 1.3.", "film's_making": "The film is modelled by 7 cubic, periodic and stoichiometric cells of 177 atoms, with no surface and no hydrogen of their own. A learned potential cooled each from a melt, at 30 K/ps from 1,900 to 700 K, at no pressure. Most compositions were cooled more slowly, but those like this one then tend to crystallise. 1 more of this film's cells was dropped for beginning to crystallise. r²SCAN relaxed the cells to zero pressure, though a cube keeps a shear stress of about 1 GPa, and aged them: it put a vacancy (neutral, and +2) or a proton at each O, or a hydride beside each metal atom, relaxed, undid that and relaxed again, and kept any form that was over 0.04 eV lower with no O–O or metal–metal bond. A wider search can still find lower ones. A sputtered or ALD film isn't made so, and its structure may differ.", "known_errors": "An initial-state shift can have the wrong sign beside a defect: in our first 450 or so defects, r²SCAN's hole added 0.4 to 1.0 eV at a hydroxyl, and took 0.3 to 1.0 eV from a metal with trapped electrons, 0.2 ± 0.1 from a hydride's metal and 0.1 ± 0.2 from an O beside a vacancy. Beside a charged defect that was alone, with no free carriers, the shifts would be roughly 0.2 eV higher for each positive charge and lower for each negative one, which can be 100% of them, and that isn't added. The few drawn atoms leave the zero of the shifts with a hole unsure by about 0.04 eV, or 8% of a shift of 0.5 eV. In five defects' cells, a cutoff of 600 eV or four k-points moved r²SCAN's shifts by at most 0.01 eV, or 2% of their mean size. Between gases, such shifts were within about 5% of those of PySCF with all electrons, though each metal had only two or three gases. No larger cell was tried, and no second code has repeated a film.", "lab_check": "Against hydroxyls' measured O 1s shifts in eight crystalline hydroxides and oxyhydroxides, r²SCAN's were 14% (0.16 eV) off on average, mostly too small, which passes our bar of 25%. LAK's and HSE06's were 12% off. In amorphous InGaZnO₄, ZnGa₂O₄ and ZnAl₂O₄, seven separations of O 1s from a metal's line, less the same in that metal's own oxide, were 92% (0.23 eV) off in r²SCAN, which misses that bar, though the sources themselves scatter by 0.1 to 0.3 eV. The shifts of metal–metal bonds in GaSe and InSe had the right sign and were 33% too small, but are too few for a test. No shift at a vacancy or a hydride was checked.", "series": "XPS shifts: single H atoms in oxygen vacancies in amorphous In–Ga–Zn oxide (In:Ga:Zn = 10:1:1)", "cell": {"name": "cell 1, site 161", "atoms_with_no_defect": "In60 Ga6 Zn6 O105", "side_Å": 13.34, "film's_density_g/cm³": 6.57}, "charge": "+1", "hydrogen_is": "H on metal", "metals_about_the_vacant_site_in_the_perfect_film": "In3", "atoms_within_4_Å_of_the_defect_or_described_below,_by_their_numbers_in_this_cell,_xyz_in_Å": "the vacant site: 0.10 0.35 -0.19; H 176: 0.00 0.00 0.00; In 29: 0.24 1.19 1.54; In 27: 0.64 -1.64 -0.81; O 111: 1.91 1.67 0.26; O 126: -1.03 -2.35 0.68; O 102: 1.78 -0.35 -2.22; In 4: -2.15 1.61 -1.27; O 78: -0.60 -0.28 2.74; O 169: -2.86 0.50 0.36; O 175: -0.82 3.17 -0.59; O 114: -0.90 -2.25 -2.12; In 21: -2.31 -1.30 1.99; O 110: -0.84 1.95 -2.97; In 7: 3.23 0.85 -1.24; O 72: 1.63 -2.92 0.55; O 106: -1.35 2.41 2.15; In 32: 1.02 1.21 -3.54; In 6: 1.32 3.70 -0.68; O 135: 2.14 2.63 -2.32; O 122: 1.48 2.51 2.63; O 174: -2.91 0.06 -2.54; In 46: 0.27 -3.22 2.29", "atoms": [{"line": "O 1s of atom 111", "is": "the most changed O within 4 Å", "neighbours_(and_how_many_O_each_metal_has)": "Ga at 1.92 Å (5 O), In at 2.15 Å (4 O), In at 2.16 Å (6 O), In at 2.31 Å (6 O)", "from_the_defect_Å": 2.29, "in_the_perfect_film": "Ga at 1.84 Å (4 O), In at 2.08 Å (5 O), In at 2.13 Å (5 O)", "moved_from_there_Å": 1.2, "initial-state_shift_in_r²SCAN_eV": 0.32, "of_which_the_change_from_the_perfect_film_eV": 0.48, "shift_with_the_hole_eV": {"r²SCAN": 0.32, "LAK": 0.3, "HSE06": 0.33}}, {"line": "In 3d of atom 27", "is": "the nearest metal to an H on metal", "neighbours": "O at 2.11, 2.12, 2.22, 2.35 and 2.37 Å; H at 1.94 Å; nearest metal In at 3.29 Å", "from_the_defect_Å": 1.94, "in_the_perfect_film": "O at 2.09, 2.10, 2.13, 2.25, 2.31 and 2.42 Å; nearest metal In at 3.28 Å", "moved_from_there_Å": 0.06, "initial-state_shift_in_r²SCAN_eV": 0.4, "of_which_the_change_from_the_perfect_film_eV": 0.41, "shift_with_the_hole_eV": {"r²SCAN": 0.24, "LAK": 0.25, "HSE06": 0.24}}], "other_atoms_within_4_Å": {"columns": "the atom (and its neighbours), its distance from the defect in Å, its initial-state shift in r²SCAN, and the change in that from the perfect film, in eV", "rows": ["In 29 (4 O and 1 H, was 5 O) 1.93 0.33 0.60", "O 126 (In4) 2.65 0.05 0.08", "O 102 (In4) 2.73 0.40 0.27", "In 4 (5 O) 2.79 0.54 0.43", "O 78 (In2Ga) 2.82 0.21 0.06", "O 169 (In4) 2.93 0.53 0.30", "O 175 (In4) 3.00 0.41 0.35", "O 114 (In4) 3.22 -0.24 0.09", "In 21 (6 O) 3.31 -0.08 0.19", "O 110 (In4) 3.34 0.36 0.23", "In 7 (6 O, was 5 O) 3.35 0.21 0.03", "O 72 (In3Zn) 3.39 -0.16 -0.08", "O 106 (In3) 3.43 -0.25 0.16", "In 32 (5 O) 3.59 0.18 0.11", "In 6 (6 O) 3.60 0.40 -0.07", "O 135 (In4, was In3) 3.73 0.10 0.11", "O 122 (In2Ga) 3.81 -0.38 0.11", "O 174 (In4) 3.82 -0.13 0.09", "In 46 (6 O) 3.96 0.03 0.01"]}, "initial-state_shifts_in_r²SCAN_of_the_cell's_104_O": {"mean_change_from_the_perfect_film_of_the_13_within_4_Å_eV": 0.17, "greatest_eV": {"here": 0.7, "at_the_same_sites_in_the_perfect_film": 0.81}, "number_over_+0.8_eV": {"here": 0, "at_the_same_sites_in_the_perfect_film": 1}}, "rough_addition_to_the_shifts_beside_the_defect_if_it_were_alone,_with_no_background_or_free_carriers,_as_a_point_charge_in_the_film's_calculated_static_permittivity_eV": 0.17, "mean_seconds_for_one_hole_on_16_vCPUs,_with_the_last_two_starting_from_r²SCAN's_orbitals": {"the start in PBEsol": 254, "r²SCAN": 423, "LAK": 512, "HSE06": 2653}, "run_times": ["r²SCAN ground state, with core levels and field gradients, in VASP, 2 runs (177 atoms): 483 to 693 s each on 16 vCPUs (AMD EPYC).", "single points with a core hole in r²SCAN, then LAK, then HSE06, in VASP, 2 runs (177 atoms): 3,647 to 4,039 s each on 16 vCPUs (Intel Xeon).", "LAK ground state, with core levels and field gradients, in VASP (177 atoms): 979 s on 16 vCPUs (AMD EPYC).", "HSE06 ground state, with core levels and field gradients, in VASP (177 atoms): 3,633 s on 16 vCPUs (AMD EPYC)."]}